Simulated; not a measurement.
{"material": "Im-3m Nb(110) on I4/mcm FeSn₂(100)", "family": "joints between two conductors", "design": {"substrate": "FeSn2", "film": "Nb", "fit": 1}, "method": "One abrupt interface between two stoichiometric slabs in vacuum, at 0 K, with the film strained to the substrate. Indices are on the axes of each space group's standard setting. Each crystal was relaxed beforehand in r²SCAN+rVV10 in VASP. The learned potential PET-MAD ranked its faces and endings, and with D3 chose the arrangement, and but for magnetic metals and some other magnets set the film's thinning and inner displacements and each slab's far face, which DFT holds as they are. r²SCAN+rVV10 in our DFT code (PAW, 480 eV, dipole correction) relaxed up to 6 Å on each side of the interface, and the same atoms of each slab alone, for up to three pairs of endings. The values are those of the pair with the highest work of separation less the cost of its two cuts, which is the potential's less what the bare slabs gain in DFT.", "check_against_measurements": {"summary": "The works were compared with published values for 30 pairs. The 6 pairs of solid elements, whose values rest on estimated surface energies, were 0.27 J/m² off (root mean square), but the 24 of a metal on a carbide, nitride or boride, mostly measured as liquid drops and then raised by 28% (the median by which the solid metals' calculated surface energies exceed their liquids' measured surface tensions), were 1.3 J/m² too high on average, and their differences hardly beat predicting none (1.15 against 1.26 J/m²). The work functions of 41 faces, nearly all of elements, were 0.31 eV off, and 0.11 eV too low on average. Works between other compounds, and the distance, are unchecked. About a fifth of the library was added after this comparison: most of its magnets, ordered alloys and semimetals, every crystal of over 24 atoms, and those with Pr, Nd or a noble gas.", "properties": {"work of separation": {"bar": "missed, with an error in a change of 1.18 J/m², against a bar of 0.45 and 1.44 for predicting no change", "least_change_taken_as_resolved": "1.45 J/m²"}, "contact potential": {"bar": "missed, with an error in a change of 0.41 eV, against a bar of 0.30 and 0.82 for predicting no change", "least_change_taken_as_resolved": "0.45 eV"}}}, "warnings": ["r²SCAN often makes a magnetic metal's moments too large, as it may FeSn₂'s.", "Nothing tests how far the two crystals would react in time, or whether this interface could be grown. Other faces, endings or oxygen contents can give very different values."], "substrate": {"formula": "FeSn2", "space_group": "I4/mcm", "lattice_lengths_A": [6.555, 6.555, 5.298], "face": "(100)", "cells_in_the_ending": 1, "outer_planes_before_relaxing": "Fe₂, Sn₂ at 1.1 Å, Sn₂ at 2.2 Å", "on_the_relaxed_bare_face": "each element's outermost atom lies at a depth of 0.0 Å for Fe and 0.6 Å for Sn", "space_group_note": "The group is that without the spins. The cell was relaxed in a magnetic order of lower symmetry.", "bare_work_function_eV": 3.97}, "film": {"formula": "Nb", "space_group": "Im-3m", "lattice_lengths_A": [3.294, 3.294, 3.294], "face": "(110)", "cells_in_the_ending": 1, "outer_planes_before_relaxing": "Nb, Nb at 2.3 Å", "note": "The lattice lengths are the unstrained crystal's, and the bare levels the strained film's.", "bare_work_function_eV": 4.64}, "fit": "9 cells of Nb(110) on 2 of FeSn₂(100), with [1-13] along [001], in 69.4 Å² and 93 atoms; the film is strained by +4.2% and −3.5% in the plane and −0.5% along its normal", "values": {"work_of_separation_J_per_m2": 3.79, "shortest_distance_across_A": 2.38, "contact_potential_eV": 0.67}, "standard_errors": {}, "definitions": {"work_of_separation_J_per_m2": "The energy to part the interface into two relaxed slabs, with the film still strained.", "shortest_distance_across_A": "The shortest distance between an atom of the substrate and one of the film.", "contact_potential_eV": "The film's work function less the substrate's, on the bare faces that join."}, "search": ["the learned potential PET-MAD, with D3's dispersion, relaxed 30 placings of 3 pairs of endings, and has a work of separation of 4.49 J/m² for this one", "FeSn₂ ends, before relaxing and in one cell of its face, in Fe₂, Sn₂ at 1.1 Å, Sn₂ at 2.2 Å", "the potential has no spin, and was given Cr in place of Fe", "in the search, magnetic FeSn₂ kept its bulk's structure throughout"], "other_endings": ["in the same DFT with FeSn₂ ending in Sn₂, Fe₂ at 1.1 Å, Sn₂ at 2.1 Å, which ranks 0.99 J/m² behind: contact potential +0.12 eV and work of separation 2.75 J/m², with a bare work function of 4.52 eV for FeSn₂ and Nb–Sn nearest across (its joined cell's furthest atom, of Sn, moved 0.28 Å)"], "bonding": "shortest distance across 2.38 Å (Nb–Fe, the film's atom first); contacts within 1.17 times their covalent radii and 0.7 Å of both atoms' shortest: Nb–Fe 14.4 per nm² at 2.38–2.74 Å, Nb–Sn 14.4 per nm² at 2.94–3.51 Å", "magnetism": ["bulk FeSn₂ is antiferromagnetic, with 2.4 µB on Fe, which came lowest from 7 collinear starts in VASP's r²SCAN before it was relaxed, by 20 meV for each magnetic atom; longer and non-collinear orders weren't tried, and the real crystal's may differ", "in our DFT code's spheres, which differ from VASP's, its magnetic atoms nearest the interface have 2.2 to 2.3 µB on Fe, against 2.8 µB on Fe at the bare face; inside the slab they have 2.5 µB on Fe", "FeSn₂'s cells are counted as magnetic ones, and its slab's moments needn't cancel", "with spins started as in the bulk, the joined cell has −1.1 µB, and its parts 2.7"], "moments_of_the_structures_atoms_bohr_magnetons": [0.06, 0.06, 0.02, 0.02, -2.51, -2.51, 0.02, 0.02, 0.0, 0.0, 2.48, 2.5, 0.0, 0.0, 0.0, 0.0, -2.58, -2.49, 0.01, 0.01, 0.0, 0.0, 2.28, 2.17, 0.06, 0.06, 0.02, 0.02, -2.52, -2.51, 0.02, 0.02, 0.0, 0.0, 2.48, 2.5, 0.01, 0.01, -0.0, -0.0, -2.51, -2.51, 0.0, 0.0, -0.01, -0.01, 2.28, 2.17, 0.01, 0.01, 0.0, -0.0, -0.13, 0.01, 0.0, 0.01, -0.01, -0.02, 0.01, 0.0, 0.0, -0.01, -0.06, 0.01, 0.0, 0.0, 0.07, -0.13, 0.01, 0.01, 0.0, -0.0, -0.06, 0.0, 0.02, -0.01, -0.02, -0.09, 0.0, 0.01, -0.02, 0.01, -0.1, 0.0, 0.0, -0.02, 0.07, -0.09, 0.0, 0.01, -0.01, 0.01, -0.09], "structure": {"cell_A": [[5.298, 0.0, 0.0], [0.0, 13.109, 0.0], [0.0, 0.0, 36.0]], "symbols": "Sn Sn Sn Sn Fe Fe Sn Sn Sn Sn Fe Fe Sn Sn Sn Sn Fe Fe Sn Sn Sn Sn Fe Fe Sn Sn Sn Sn Fe Fe Sn Sn Sn Sn Fe Fe Sn Sn Sn Sn Fe Fe Sn Sn Sn Sn Fe Fe Nb Nb Nb Nb Nb Nb Nb Nb Nb Nb Nb Nb Nb Nb Nb Nb Nb Nb Nb Nb Nb Nb Nb Nb Nb Nb Nb Nb Nb Nb Nb Nb Nb Nb Nb Nb Nb Nb Nb Nb Nb Nb Nb Nb Nb", "substrate_atoms": 48, "positions_from_the_learned_potential_A": [[0.0, 2.22, 6.52], [2.65, 4.33, 6.52], [2.65, 1.06, 7.69], [0.0, 5.5, 7.69], [3.97, 3.28, 8.75], [1.32, 3.28, 8.75], [0.0, 1.06, 9.8], [2.65, 5.5, 9.8], [2.65, 2.22, 10.97], [0.0, 4.33, 10.97], [1.32, 0.0, 12.02], [3.97, 0.0, 12.02], [0.0, 2.22, 13.08], [2.65, 4.33, 13.08], [2.65, 1.06, 14.24], [0.0, 5.5, 14.24], [3.97, 3.28, 15.3], [1.32, 3.28, 15.3], [0.0, 1.06, 16.36], [2.65, 5.5, 16.36], [2.65, 2.22, 17.52], [0.0, 4.33, 17.52], [1.32, 0.0, 18.58], [3.97, 0.0, 18.58], [0.0, 8.78, 6.52], [2.65, 10.89, 6.52], [2.65, 7.61, 7.69], [0.0, 12.05, 7.69], [3.97, 9.83, 8.75], [1.32, 9.83, 8.75], [0.0, 7.61, 9.8], [2.65, 12.05, 9.8], [2.65, 8.78, 10.97], [0.0, 10.89, 10.97], [1.32, 6.55, 12.02], [3.97, 6.55, 12.02], [0.0, 8.78, 13.08], [2.65, 10.89, 13.08], [2.65, 7.61, 14.24], [0.0, 12.05, 14.24], [3.97, 9.83, 15.3], [1.32, 9.83, 15.3], [0.0, 7.61, 16.36], [2.65, 12.05, 16.36], [2.65, 8.78, 17.52], [0.0, 10.89, 17.52], [1.32, 6.55, 18.58], [3.97, 6.55, 18.58], [3.37, 0.37, 29.48], [4.85, 1.1, 27.26], [3.38, 0.37, 24.93], [4.85, 1.12, 22.65], [3.17, 0.43, 20.58], [3.96, 3.28, 29.48], [0.14, 4.01, 27.26], [3.97, 3.28, 24.93], [0.16, 3.98, 22.58], [3.97, 3.28, 20.15], [1.02, 1.82, 29.48], [2.49, 2.56, 27.26], [1.02, 1.83, 24.93], [2.47, 2.58, 22.58], [0.8, 1.85, 20.1], [4.55, 6.19, 29.48], [0.73, 6.93, 27.26], [4.56, 6.2, 24.93], [0.77, 6.96, 22.7], [4.78, 6.13, 20.58], [1.6, 4.74, 29.48], [3.08, 5.47, 27.26], [1.61, 4.74, 24.93], [3.08, 5.44, 22.65], [1.84, 4.7, 20.09], [5.14, 9.11, 29.48], [1.31, 9.84, 27.26], [5.14, 9.11, 24.93], [1.32, 9.84, 22.51], [5.13, 8.98, 20.01], [2.19, 7.65, 29.48], [3.67, 8.38, 27.26], [2.2, 7.65, 24.93], [3.71, 8.42, 22.56], [2.34, 7.72, 20.39], [0.43, 12.02, 29.48], [1.9, 12.75, 27.26], [0.44, 12.02, 24.93], [1.86, 12.71, 22.7], [0.3, 11.95, 20.39], [2.78, 10.56, 29.48], [4.26, 11.3, 27.26], [2.79, 10.57, 24.93], [4.22, 11.25, 22.56], [2.81, 10.69, 20.0]], "relaxed_positions_A": [[0.0, 2.22, 6.52], [2.65, 4.33, 6.52], [2.65, 1.06, 7.69], [0.0, 5.5, 7.69], [3.97, 3.28, 8.75], [1.32, 3.28, 8.75], [0.0, 1.06, 9.8], [2.65, 5.5, 9.8], [2.65, 2.22, 10.97], [0.0, 4.33, 10.97], [1.32, 0.0, 12.02], [3.97, 0.0, 12.02], [0.0, 2.22, 13.08], [2.65, 4.33, 13.08], [2.66, 1.06, 14.27], [-0.01, 5.5, 14.27], [3.97, 3.28, 15.36], [1.32, 3.28, 15.34], [0.08, 1.13, 16.33], [2.56, 5.42, 16.33], [2.71, 2.29, 17.79], [-0.06, 4.26, 17.79], [1.45, -0.05, 18.37], [4.19, -0.01, 18.3], [0.0, 8.78, 6.52], [2.65, 10.89, 6.52], [2.65, 7.61, 7.69], [0.0, 12.05, 7.69], [3.97, 9.83, 8.75], [1.32, 9.83, 8.75], [0.0, 7.61, 9.8], [2.65, 12.05, 9.8], [2.65, 8.78, 10.97], [0.0, 10.89, 10.97], [1.32, 6.55, 12.02], [3.97, 6.55, 12.02], [0.0, 8.78, 13.08], [2.65, 10.89, 13.08], [2.64, 7.6, 14.27], [0.01, 12.06, 14.27], [3.97, 9.83, 15.31], [1.32, 9.83, 15.33], [-0.07, 7.68, 16.35], [2.72, 11.98, 16.35], [2.61, 8.88, 17.71], [0.03, 10.78, 17.71], [1.19, 6.6, 18.37], [3.75, 6.56, 18.3], [3.37, 0.36, 29.44], [4.85, 1.09, 27.22], [3.38, 0.36, 24.89], [4.81, 1.1, 22.6], [3.18, 0.42, 20.42], [3.96, 3.27, 29.44], [0.14, 4.01, 27.22], [3.97, 3.28, 24.89], [0.18, 3.99, 22.58], [3.97, 3.28, 20.3], [1.02, 1.82, 29.44], [2.49, 2.55, 27.22], [1.02, 1.82, 24.89], [2.46, 2.56, 22.58], [0.85, 1.83, 20.15], [4.55, 6.19, 29.44], [0.73, 6.92, 27.22], [4.56, 6.19, 24.89], [0.79, 6.94, 22.64], [4.75, 6.13, 20.42], [1.6, 4.73, 29.44], [3.08, 5.46, 27.22], [1.61, 4.73, 24.89], [3.12, 5.45, 22.6], [1.79, 4.72, 20.15], [5.14, 9.1, 29.44], [1.31, 9.83, 27.22], [5.14, 9.1, 24.89], [1.32, 9.83, 22.52], [5.15, 9.01, 20.12], [2.19, 7.64, 29.44], [3.67, 8.38, 27.22], [2.2, 7.65, 24.89], [3.73, 8.39, 22.56], [2.33, 7.66, 20.37], [0.43, 12.01, 29.44], [1.9, 12.75, 27.22], [0.44, 12.02, 24.89], [1.85, 12.72, 22.64], [0.31, 12.0, 20.37], [2.78, 10.56, 29.44], [4.26, 11.29, 27.22], [2.79, 10.56, 24.89], [4.21, 11.27, 22.56], [2.78, 10.65, 20.12]], "largest_force_eV_per_A": 0.043}, "run_times": ["structure search with the learned potential PET-MAD and D3 (93 atoms): 149 s on 16 vCPUs (AMD EPYC).", "r²SCAN+rVV10 relaxation of a slab in our DFT code, 7 runs (45 to 93 atoms): 43 to 3,784 s each on 16 vCPUs (Intel Xeon).", "r²SCAN+rVV10 single point of a slab in our DFT code, 2 runs (93 atoms): 241 to 1,101 s each on 60 vCPUs (AMD EPYC).", "r²SCAN+rVV10 single point of a slab in our DFT code, 3 runs (45 to 48 atoms): 93 to 329 s each on 16 vCPUs (Intel Xeon)."]}